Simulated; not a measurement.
{"subject": "A step of wet etching: the Si–Si bond of Si(SiH₃)F₂–SiH₃, attacked in water by water, with no further water molecules", "context": "The cluster is a free molecule that stands for one site of silicon, with no lattice to hold it. The etchant is met in rinses and every aqueous bath. Clusters and etchants are crossed systematically, so this needn't be a workable etch, and one step's rate isn't a film's etch rate.", "cluster_smiles": "F[Si:1](F)([SiH3])[SiH3:2]", "etchant_smiles": "[OH2:3]", "numbered_atoms": "1 is the centre, 2 leaves it, and 3 or an atom like it attacks. Protons on N, O, S and halogens are free to move, so the names are of the starting forms.", "total_charge": 0, "method": {"search": "A learned potential (OrbMol-v2), with a correction for the solvent that we fitted to DFT, searched at random for the complexes, intermediates and saddles, with protons passing directly or by way of the other molecules. It kept only paths on which the named etchant breaks the named bond, though a water may bind the centre too, and which leave the cluster's other bonds whole. So an attack by another of the molecules, on another bond or on a capping group may be faster. Most of that search ran on a quicker network that we taught to copy the potential, which then refined the lowest. All structures are closed shells, so no path by way of radicals, or of the solid's own electrons and holes, was searched.", "structures_and_vibrations": "B3LYP-D4 in PySCF, in a C-PCM continuum of water with SMD's radii (but at least 2 Å for metals), then converged the lowest candidates, followed each saddle downhill to both its ends by relaxations in short steps, and gave the vibrations, by differences of its forces. Its basis is def2-SVP on H to F, and def2-TZVP on heavier atoms without the main groups' f functions, with diffuse functions on N, chalcogens and halogens. Every structure, vibration and energy here is from DFT or beyond. ", "energies": "Final energies are single points by PySCF, in the def2-TZVPD basis with density fitting, in SMD's continuum of water at 25 °C, with SMD18's radii for Br and I and at least 2 Å for each metal. Elements past Kr have def2's scalar-relativistic core potentials, and there is no other relativity, no spin–orbit coupling and no counterpoise correction. The second continuum is C-PCM, with 1.2 times the van der Waals radii (1.32 Å for H, and at least 2.4 Å for metals) and no surface tensions. The values in a vacuum are on the same structures. There most ions with two or more negative charges don't bind their last electrons, which only the basis holds in. CCSD(T) is a composite estimate of its basis limit in a vacuum, with ωB97M-V's solvation energy added: Hartree–Fock in quadruple zeta, MP2's correlation extrapolated from triple and quadruple zeta (both by PySCF), and Psi4's DLPNO-CCSD(T) less its local MP2 in triple zeta, with its normal cut-offs, but for a tight one on pairs and looser ones on triples. The bases are jun-cc-pV(n+d)Z for H, B to F and Al to Cl, cc-pwCVnZ for the d block, and aug-cc-pwCVnZ less its highest diffuse shell for the heavier p block, with core potentials from Cu on. The d block's outer cores and the heavier p block's d shells are correlated, and other cores are frozen. On 14 small reactions of ours, the local approximation was 0.014 eV (0.6% of their mean size) from canonical CCSD(T) on average, and at most 0.04 eV (3%), and bound every complex a little too weakly.", "charges_and_bond_orders": "Charges, Wiberg's bond orders (both in intrinsic atomic orbitals) and frontier levels are ωB97M-V's in SMD. Atoms are numbered by their lines in that point's own structure, and angles are in degrees.", "free_energies": "A free energy adds to each method's energy the zero-point and thermal terms of a rigid rotor and harmonic oscillator, with Grimme's free-rotor entropy for soft modes, at 1 mol/L. Each state is the lowest arrangement that was found for it, with no symmetry number or entropy of conformers, so values are for one bond. Changes of conformer and of hydrogen bonds, the moves of protons away from an intermediate's centre or within the reactants' and products' complexes, and a metal's uptake of water are all taken to be fast.", "barriers_and_rates": "The barrier is the largest rise in free energy along the path, from the separate reactants, their complex, or any intermediate that is reached before that rise's top. B3LYP-D4, with estimated thermal terms, judges which minima off the path are so reached. But where such a minimum seemed deep enough to raise the barrier, and its way in lay within about 30 kJ/mol of that top, ωB97M-V at 25 °C settles it for all methods. Every method's barrier is along the path that is lowest by ωB97M-V, which needn't be its own lowest. Rates are Eyring's, with no tunnelling or recrossing. The continuum is that of pure water at 25 °C at every temperature, which is a rough stand-in for a hot or concentrated bath, and its own entropy is counted in the energy. Bringing molecules together costs a gas's entropy here, so a barrier from the separate reactants probably grows too fast with temperature, by roughly 15 kJ/mol in 100 K, and these rates give no reliable activation energy."}, "known_errors": "These calculations missed their check against measurements, in every method. On 31 measured rates of molecules in water, ωB97M-V's barriers are 13 kJ/mol (17%) off on average, which is over a hundredfold in rate. It orders 49 of 53 clearly different pairs of molecules' rates rightly, but its differences are about as far off as the measured ones are large. Against 19 etch rates of Si, Ge and their compounds, each taken as one site's barrier, it's 27 kJ/mol (30%) off, and orders only 16 of 21 clear pairs rightly, so it doesn't predict selectivities. Its 22 activation energies are 30 kJ/mol (51%) too low on average. No molecule tested an oxidation, fluoride's attack on Si, or any bond of Si or Ge but Si–O, and nothing tested HfO₂, ZrO₂, a low-k film or any III–V compound but AlN. For Si–Si and Si–H bonds, ωB97M-V's barriers are 4 kJ/mol (5%) off on average against five etch rates of silicon, in baths with no oxidant. In our own tests, three new searches in place of the one, with an earlier and less thorough way of following them up, moved 102 barriers by 4 kJ/mol (6%) on average, 13 of them by over 10, and by at most 26. Converging and vibrating the structures again in a triple-zeta basis on every atom moved 21 smaller cases' barriers by 1.2 kJ/mol (1.4%) on average, and by at most 4. The forces leave out the grid's response. Adding it, on a finer grid, moved 34 structures' free energies by 0.3 kJ/mol on average (0.4% of a typical barrier), and by at most 3.", "separate_reactants": {"about": "The zero of every level is the cluster alone at 1 mol/L, and the etchant together with its waters at 55.3 mol/L, each in the continuum.", "cluster": {"centre": "Si2", "centre's_charge": 1.17, "centre's_neighbours": [{"atoms": "Si2–Si5", "group": "SiH₃, which leaves", "length_ang": 2.356, "bond_order": 0.94, "charge": 0.35}, {"atoms": "Si2–F1", "group": "F", "length_ang": 1.63, "bond_order": 0.62, "charge": -0.58, "hydrogen_bonds_accepted": 0, "angle_from_the_leaving_atom": 108}, {"atoms": "Si2–F3", "group": "F", "length_ang": 1.63, "bond_order": 0.62, "charge": -0.58, "hydrogen_bonds_accepted": 0, "angle_from_the_leaving_atom": 108}, {"atoms": "Si2–Si4", "group": "SiH₃", "length_ang": 2.356, "bond_order": 0.94, "charge": 0.35, "angle_from_the_leaving_atom": 120}], "highest_filled_eV": -9.652, "lowest_empty_eV": 0.825}, "etchant_with_its_waters": {"molecules": "H₂O", "highest_filled_eV": -11.678}}, "mechanism": "direct: no adduct of the new group was found to lie on the path", "lowest_path_found": [{"point": "the reactants' complex", "molecules": "Si₃H₆F₂ + H₂O", "free_energy_at_25_C_kJ_per_mol": {"ωB97M-V": 10.7, "PBE0-D3(BJ)": 14.5, "r²SCAN-D4": 11.9, "LC-ωPBE-D3(BJ)": 13.6, "CCSD(T)": 14.4, "ωB97M-V in C-PCM": 9.7}, "energy_without_thermal_terms_by_ωB97M-V_kJ_per_mol": -17.6, "centre": "Si2", "centre's_charge": 1.16, "centre's_neighbours": [{"atoms": "Si2–Si5", "group": "SiH₃, which leaves", "length_ang": 2.354, "bond_order": 0.94, "charge": 0.35}, {"atoms": "Si2–F1", "group": "F", "length_ang": 1.631, "bond_order": 0.62, "charge": -0.59, "hydrogen_bonds_accepted": 0, "angle_from_the_leaving_atom": 111}, {"atoms": "Si2–F3", "group": "F", "length_ang": 1.642, "bond_order": 0.59, "charge": -0.6, "hydrogen_bonds_accepted": 0, "angle_from_the_leaving_atom": 105}, {"atoms": "Si2–Si4", "group": "SiH₃", "length_ang": 2.356, "bond_order": 0.94, "charge": 0.36, "angle_from_the_leaving_atom": 121}]}, {"point": "saddle 1", "what": "Between the two ends of its descents, Si2–O6 forms, Si2–Si5 breaks and H14 moves from O6 to Si5.", "unstable_mode_per_cm": "441i", "that_mode_mostly_changes": ["Si5–H14"], "free_energy_at_25_C_kJ_per_mol": {"ωB97M-V": 137.8, "PBE0-D3(BJ)": 137.9, "r²SCAN-D4": 132.1, "LC-ωPBE-D3(BJ)": 152.8, "CCSD(T)": 151.6, "ωB97M-V in C-PCM": 141.4}, "energy_without_thermal_terms_by_ωB97M-V_kJ_per_mol": 112.9, "centre": "Si2", "centre's_charge": 1.52, "centre's_neighbours": [{"atoms": "Si2–Si5", "group": "SiH₃, which leaves", "length_ang": 3.141, "bond_order": 0.26, "charge": -0.13}, {"atoms": "Si2–F1", "group": "F", "length_ang": 1.607, "bond_order": 0.64, "charge": -0.57, "hydrogen_bonds_accepted": 0, "angle_from_the_leaving_atom": 84}, {"atoms": "Si2–F3", "group": "F", "length_ang": 1.625, "bond_order": 0.61, "charge": -0.59, "hydrogen_bonds_accepted": 0, "angle_from_the_leaving_atom": 167}, {"atoms": "Si2–Si4", "group": "SiH₃", "length_ang": 2.328, "bond_order": 0.94, "charge": 0.39, "angle_from_the_leaving_atom": 80}, {"atoms": "Si2–O6", "group": "OH₂", "length_ang": 1.752, "bond_order": 0.54, "charge": -0.69, "hydrogen_bonds_accepted": 0, "angle_from_the_leaving_atom": 72}], "other_changing_bonds": [{"atoms": "Si5–H14", "length_ang": 2.199, "bond_order": 0.2}, {"atoms": "O6–H14", "length_ang": 1.045, "bond_order": 0.59}]}, {"point": "the products' complex", "molecules": "Si₂H₄OF₂ + SiH₄", "free_energy_at_25_C_kJ_per_mol": {"ωB97M-V": -106.1, "PBE0-D3(BJ)": -86.6, "r²SCAN-D4": -101.0, "LC-ωPBE-D3(BJ)": -93.7, "CCSD(T)": -100.9, "ωB97M-V in C-PCM": -107.3}, "energy_without_thermal_terms_by_ωB97M-V_kJ_per_mol": -128.8, "centre": "Si2", "centre's_charge": 1.65, "centre's_neighbours": [{"atoms": "Si2–Si5", "group": "SiH₄, which leaves", "length_ang": 4.051, "bond_order": 0, "charge": 0.57}, {"atoms": "Si2–F1", "group": "F", "length_ang": 1.61, "bond_order": 0.64, "charge": -0.58, "hydrogen_bonds_accepted": 0}, {"atoms": "Si2–F3", "group": "F", "length_ang": 1.615, "bond_order": 0.62, "charge": -0.58, "hydrogen_bonds_accepted": 0}, {"atoms": "Si2–Si4", "group": "SiH₃", "length_ang": 2.337, "bond_order": 0.92, "charge": 0.32}, {"atoms": "Si2–O6", "group": "OH", "length_ang": 1.625, "bond_order": 0.79, "charge": -0.9, "hydrogen_bonds_accepted": 0}]}], "barrier": {"at_25_C_kJ_per_mol": {"ωB97M-V": 137.8, "PBE0-D3(BJ)": 137.9, "r²SCAN-D4": 132.1, "LC-ωPBE-D3(BJ)": 152.8, "CCSD(T)": 151.6, "ωB97M-V in C-PCM": 141.4}, "range_over_the_methods_kJ_per_mol": 20.7, "that_range_as_percent_of_ωB97M-V's_barrier": 15, "by_ωB97M-V_it_runs": "from the separate reactants to saddle 1", "its_parts_by_ωB97M-V_kJ_per_mol": {"energy_in_a_vacuum": 133.8, "the_continuum": -20.9, "zero_point_energy": -0.7, "thermal_enthalpy": -2.8, "minus_T_times_entropy": 28.4}, "the_same_rise_by_the_structures'_B3LYP-D4_kJ_per_mol": 155.9}, "rates": [{"celsius": 25, "barrier_by_ωB97M-V_kJ_per_mol": 137.8, "log10_of_the_rate_per_second_in_pure_water": {"ωB97M-V": -11.3, "PBE0-D3(BJ)": -11.4, "r²SCAN-D4": -10.3, "LC-ωPBE-D3(BJ)": -14.0, "CCSD(T)": -13.8, "ωB97M-V in C-PCM": -12.0}}, {"celsius": 80, "barrier_by_ωB97M-V_kJ_per_mol": 142.9, "log10_of_the_rate_per_second_in_pure_water": {"ωB97M-V": -8.3, "PBE0-D3(BJ)": -8.3, "r²SCAN-D4": -7.4, "LC-ωPBE-D3(BJ)": -10.5, "CCSD(T)": -10.3, "ωB97M-V in C-PCM": -8.8}}, {"celsius": 160, "barrier_by_ωB97M-V_kJ_per_mol": 150.2, "log10_of_the_rate_per_second_in_pure_water": {"ωB97M-V": -5.2, "PBE0-D3(BJ)": -5.2, "r²SCAN-D4": -4.5, "LC-ωPBE-D3(BJ)": -7.0, "CCSD(T)": -6.8, "ωB97M-V in C-PCM": -5.6}}], "net_reaction": {"about": "That bond's reaction with the neutral reagent, between separate molecules in the continuum with no explicit water, each at 1 mol/L but for water, which is pure. Against eight measured equilibria, ωB97M-V's net reactions are 28 kJ/mol (109%) too favourable for the four in which HF replaces a borate's OH, and 6 (47%) off on average for the rest.", "smiles": "F[Si](F)([SiH3])[SiH3] + O >> O[Si](F)(F)[SiH3] + [SiH4]", "free_energy_at_25_C_kJ_per_mol": {"ωB97M-V": -133.8, "PBE0-D3(BJ)": -112.8, "r²SCAN-D4": -127.5, "LC-ωPBE-D3(BJ)": -120.1, "CCSD(T)": -129.5, "ωB97M-V in C-PCM": -138.4}, "energy_without_thermal_terms_by_ωB97M-V_kJ_per_mol": -118.2}, "other_saddles_or_held_points": {"about": "These are the structures' own B3LYP-D4 energies, with no thermal terms, above the reactants' complex. None is on the paths above.", "list": [{"between": ["the reactants' complex", "an adduct"], "is_a_saddle": true, "energy_kJ_per_mol": 51.2, "changing_bonds_ang": ["Si–O 2.00"]}, {"between": ["an adduct", "a side reaction's product"], "is_a_saddle": true, "energy_kJ_per_mol": 90.8, "changing_bonds_ang": ["Si–F 2.27", "F–H 1.39", "O–H 1.06"]}]}, "starts_in_the_search": 16159, "series": ["Si–SiH₃, with F or SiH₃ on the centre, in which what changes is the number of SiH₃ groups on the centre", "Si(SiH₃)–SiH₃, with H or F on the centre, in which what changes is the number of F groups on the centre", "Si(SiH₃)–SiH₃, with OH or F on the centre, in which what changes is the number of F groups on the centre", "MF₂ with two M′H₃ groups, one of which leaves, in which what changes is the elements M and M′", "Si(SiH₃)F₂–SiH₃ with each etchant"], "structures_ang": {"the separate cluster": ["F 0.910 0.989 1.767", "Si 0.670 0.075 0.439", "F 2.112 -0.649 0.212", "Si 0.292 1.518 -1.384", "Si -0.909 -1.588 0.980", "H 1.452 2.432 -1.536", "H -0.944 2.298 -1.127", "H 0.124 0.700 -2.611", "H -2.196 -0.929 1.316", "H -0.420 -2.374 2.141", "H -1.090 -2.474 -0.197"], "the reactants' complex": ["F -0.289 -1.062 -1.871", "Si -0.199 0.321 -1.013", "F -0.473 1.430 -2.192", "Si 2.007 0.701 -0.276", "Si -2.025 0.510 0.462", "O 0.294 -1.584 1.005", "H 2.783 -0.563 -0.297", "H 1.969 1.240 1.106", "H 2.668 1.694 -1.164", "H -2.671 -0.813 0.654", "H -3.020 1.466 -0.090", "H -1.538 1.018 1.769", "H 0.961 -2.212 0.684", "H -0.467 -2.145 1.222"], "saddle 1": ["F 2.169 -0.454 -0.438", "Si 0.663 -1.011 -0.500", "F 0.922 -2.483 -1.136", "Si -0.554 -1.302 1.463", "Si -0.106 1.973 0.108", "O -0.135 -0.368 -1.922", "H -0.352 -2.674 1.995", "H -0.092 -0.289 2.436", "H -1.972 -1.088 1.094", "H -0.138 3.259 -0.683", "H -1.279 2.151 1.035", "H 1.064 2.211 1.026", "H 0.092 -0.546 -2.861", "H -0.280 0.621 -1.618"], "the products' complex": ["F 3.215 0.148 0.709", "Si 1.617 0.237 0.533", "F 1.426 0.813 -0.964", "Si 0.620 -1.867 0.734", "Si -1.910 0.914 -1.341", "O 1.177 1.375 1.607", "H -0.839 -1.680 0.912", "H 0.898 -2.650 -0.493", "H 1.201 -2.539 1.922", "H -1.338 -0.381 -1.785", "H -3.391 0.847 -1.400", "H -1.424 2.005 -2.220", "H -1.491 1.179 0.058", "H 0.240 1.600 1.729"]}, "run_times": ["search by a learned potential (OrbMol-v2) plus a model of solvation, 2 runs (11 to 14 atoms): 17 to 882 s each on 16 vCPUs (AMD EPYC).", "convergence of saddles, with the descents to their ends, by B3LYP-D4 in C-PCM water, in PySCF, 4 runs (14 atoms): 114 to 320 s each on 4 vCPUs (AMD EPYC).", "relaxation of the lowest candidates by B3LYP-D4 in C-PCM water, in PySCF, 7 runs (3 to 14 atoms): 15 to 171 s each on 4 vCPUs (AMD EPYC).", "vibrations by B3LYP-D4 in C-PCM water, in PySCF, 3 runs (14 atoms): 85 to 143 s each on 16 vCPUs (AMD EPYC).", "vibrations by B3LYP-D4 in C-PCM water, in PySCF, 4 runs (3 to 11 atoms): 7 to 132 s each on 4 vCPUs (AMD EPYC).", "search by a learned potential (OrbMol-v2) plus a model of solvation, 3 runs (3 to 9 atoms): 10 to 184 s each on 4 vCPUs (AMD EPYC).", "def2-TZVPD single points in PySCF, in four functionals in SMD water, and in ωB97M-V also in C-PCM and a vacuum, 7 runs (3 to 14 atoms): 18 to 281 s each on 4 vCPUs (AMD EPYC, Intel Xeon)."]}